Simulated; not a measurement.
{"formula": "Sc2W4Ge3C3", "space_group": "C2/c", "property": "plasma frequency and Fermi velocity", "method": {"name": "r²SCAN", "program": "The DFT code and BoltzTraP2 26.3.1", "known_error": "In our tests on 28 metals, its plasma frequencies missed the measured ones by 13% in the median and were mostly too high, most of all in the magnets Fe and FeSn, at 1.7 and 2.6 times the measured."}, "notes": ["BoltzTraP2 interpolated the bands from 1357 irreducible k-points. The sums over the Fermi surface are at 300 K, without spin–orbit coupling. The plasma frequency is Drude's, unscreened. All electrons are taken to have one mean free path λ, which isn't calculated. Correlations that make electrons heavier are left out."], "structure": {"cell": {"a": 9.497, "b": 5.527, "c": 13.173, "beta": 104.03}, "sites": [["Sc", "8f", 0.0455, 0.081, 0.8931], ["W", "8f", 0.1098, 0.4087, 0.0817], ["W", "8f", 0.2265, 0.4219, 0.4183], ["Ge", "4e", 0, 0.5323, 0.25], ["Ge", "8f", 0.1923, 0.107, 0.2497], ["C", "4c", 0.25, 0.25, 0], ["C", "8f", 0.0838, 0.2497, 0.5001]], "relaxed_in": "r²SCAN", "starting_structure": "a calculated one from the Open Quantum Materials Database"}, "values": {"plasma_frequency_eV": 3.25, "rms_fermi_velocity_1e5_m_per_s": 3.64, "resistivity_times_mean_free_path_1e-16_ohm_m2": 18.1, "lowest_plasma_frequency_eV": 2.46, "highest_plasma_frequency_eV": 3.62, "resistivity_times_mean_free_path_along_best_axis_1e-16_ohm_m2": 14.6, "resistivity_times_mean_free_path_along_worst_axis_1e-16_ohm_m2": 30.0}, "ground_state": {"method": "r²SCAN", "program": "dft", "energy_above_hull_meV_per_atom": 109, "magnetic_order": "none"}, "notes_on_the_results": {"notes": ["The plasma frequency is 3.62 eV along b, 3.54 at 3° from a and 2.46 at 3° from the normal to the ab plane, with a root mean square of 3.25. On their own k-mesh, these sums have 0.43 states per eV and atom at the Fermi level.", "The resistivity times λ is 14.6 × 10⁻¹⁶ Ω m² along b, 15.6 at 2° from a and 30.0 at 2° from the normal to the ab plane, with a harmonic mean of 18.1."]}, "run_times": {"this_property": ["r²SCAN single point with band energies, 8 runs (24 atoms, 147 k-points): from 40 s (bands at 70 k-points) to 1.9 min (bands at 320 k-points) on 16 vCPUs (Intel Xeon), summing to 11 min.", "BoltzTraP2, band interpolation and Boltzmann transport, 4 runs (24 atoms, 10 bands): from 4 s (70 irreducible k-points) to 10 s (1,357 irreducible k-points) on 4 vCPUs (AMD EPYC), summing to 23 s.", "Together these used 2.9 vCPU-hours."]}}